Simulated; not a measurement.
{"formula": "C14H15FeNO2", "space_group": "P2_1", "property": "band gap", "method": {"name": "HSE06, without phonons or spin–orbit coupling, but for the values that name the coupling", "program": "dft", "known_error": "In our tests on crystals of molecules or rare-gas atoms, HSE06's gap was 2 to 4.6 eV narrower than our G₀W₀'s and 3.8 narrower than one measured band gap, though 0.3 above one edge of absorption."}, "notes": ["If this gap lies between the filled and the empty d levels of Fe, HSE06 may overstate it, since in pyrite it sets such levels over 1 eV farther apart than GW does (Zhang and Jiang, 2021, Front. Chem. 9, 747972).", "HSE06's band edges were sought on its k-mesh, at points where the ground state's bands lie at or near their edges, and where its own levels pointed to a narrower gap. So a place that symmetry doesn't fix is usually taken from those bands, and is only rough.", "Coordinates of k are in the reciprocal axes of the conventional cell."], "values": {"band_gap_eV": 4.6, "gap_type": "indirect, but nearly direct", "valence_top_at": "Γ", "conduction_bottom_at": "near k = (0.25, 0, −0.5)", "least_direct_gap_eV": 4.62, "least_direct_gap_at": "zone-boundary point k = (0, 0, 0.5)", "band_gap_with_spin_orbit_eV": 4.58}, "structure": {"cell": {"a": 5.668, "b": 7.367, "c": 13.7, "beta": 91.76}, "sites": [["N", "2a", 0.0998, -0.0004, 0.0376], ["H", "2a", 0.0541, 0.442, 0.1436], ["H", "2a", -0.0011, 0.0942, 0.4858], ["H", "2a", -0.0032, 0.2872, 0.3184], ["H", "2a", 0.0927, 0.6694, 0.9075], ["H", "2a", 0.1673, 0.2425, 0.6238], ["H", "2a", 0.1891, 0.436, 0.792], ["H", "2a", 0.2128, 0.9791, 0.7963], ["H", "2a", 0.215, 0.1817, 0.9307], ["H", "2a", 0.2689, 0.5951, 0.3941], ["H", "2a", 0.3042, 0.5481, 0.6387], ["H", "2a", 0.4296, 0.943, 0.5122], ["H", "2a", 0.3941, 0.6039, 0.0122], ["H", "2a", 0.4296, 0.2553, 0.2415], ["H", "2a", 0.4353, 0.3872, 0.0696], ["H", "2a", 0.5144, 0.6969, 0.2379], ["Fe", "2a", 0.223, 0.9517, 0.3257], ["C", "2a", 0.0284, 0.2546, 0.6757], ["C", "2a", 0.0414, 0.3571, 0.7638], ["C", "2a", 0.1379, 0.925, 0.8632], ["C", "2a", 0.1476, 0.1139, 0.4396], ["C", "2a", 0.1463, 0.2164, 0.351], ["C", "2a", 0.182, 0.8416, 0.1909], ["C", "2a", 0.2021, 0.6769, 0.3341], ["C", "2a", 0.233, 0.0381, 0.9495], ["C", "2a", 0.2431, 0.9213, 0.0985], ["C", "2a", 0.3334, 0.7307, 0.2521], ["C", "2a", 0.3762, 0.0344, 0.4537], ["C", "2a", 0.3742, 0.2005, 0.3104], ["C", "2a", 0.4891, 0.988, 0.9787], ["C", "2a", 0.4837, 0.5885, 0.6263], ["O", "2a", 0.2043, 0.7408, 0.8693], ["O", "2a", 0.4701, 0.9033, 0.074]], "relaxed_in": "r²SCAN+rVV10", "starting_structure": "a measured one from the Crystallography Open Database"}, "ground_state": {"method": "r²SCAN+rVV10", "program": "dft", "energy_above_hull_meV_per_atom": 223, "band_gap_eV": 2.95, "magnetic_order": "none"}, "notes_on_the_results": {"notes": ["The gap with spin–orbit coupling is HSE06's, less the 0.02 eV that the coupling takes from the gap in r²SCAN on this structure."]}, "run_times": {"this_property": ["HSE06 single point with band energies (66 atoms, 16 k-points, bands at 5 k-points): 38 s on 32 vCPUs (AMD EPYC).", "r²SCAN single point, 2 runs (66 atoms): 9 s (16 k-points) and 22 s (72 k-points) on 16 vCPUs (AMD EPYC).", "r²SCAN single point with band energies, 2 runs (66 atoms, 16 k-points): 28 s (bands at 43 k-points) and 33 s (bands at 56 k-points) on 16 vCPUs (AMD EPYC).", "r²SCAN+SOC single point with band energies (66 atoms, 16 k-points, with a search for the band edges over many further k-points): 2.5 min on 16 vCPUs (AMD EPYC).", "Together these used 85 vCPU-minutes.", "Of these, the runs added for a study of the band edges with spin–orbit coupling (methods run: r²SCAN, r²SCAN+SOC) used 65 vCPU-minutes.", "A calculation may also rest on runs that weren't added for it."]}}